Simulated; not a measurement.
{"formula": "Ca2CuAu3Sn4", "space_group": "P-4m2", "property": "relaxed structure and formation energy", "method": {"name": "r²SCAN", "program": "our DFT code", "known_error": "On alloys and other crystals with few anions or none in our tests, it missed measured formation enthalpies by 0.05 eV per atom and volumes by 1.5% on average. Its competing phases and elements may have used any of our builds. Put on one zero, their energies agreed within 0.13 meV per atom in nine of ten, but about one magnetic run in fifty ended in another state."}, "notes": ["A learned potential took the relaxation's first steps, and DFT finished it. No distortion of lower symmetry was looked for, except any that an order of spins or orbitals brings, so the crystal may be unstable against one.", "The values with spin–orbit coupling rest on a further run, with no atom moved. All the others leave it out. In our tests on six compounds, our DFT code and VASP differed by 0.01 eV per atom on average in the coupling's effect on the formation energy.", "The hull is built from a list of measured and predicted phases of these elements, in the same method. Most of those were relaxed by a learned potential and then loosely by DFT, which in a few left the potential's cell as it was.", "In our tests the cohesive energies of 22 transition metals missed by 0.4 eV per atom on average, and a compound carries its elements' errors in proportion.", "The states at the Fermi level are averaged over about 0.1 eV.", "A label such as Au1 counts that element's sites, in the structure's order.", "The formation energy is relative to fcc Ca, fcc Cu, fcc Au and grey Sn.", "Our list of phases has no other structure of this formula, so none was compared.", "r²SCAN puts grey tin, the reference for Sn, about 0.1 eV per atom too far below white tin, the metal (against the real difference in Mehl et al., arXiv:2010.07168). So a metal's formation energy can be about 0.1 eV too high for each Sn atom, as our fit to measured intermetallics also finds, with a wide scatter. That changes its energy above the hull only where elemental Sn is a competing phase."], "values": {"formation_energy_eV_per_atom": -0.448, "energy_above_hull_meV_per_atom": 65, "cohesive_energy_eV_per_atom": 3.59, "band_gap_eV": 0.0, "states_at_fermi_level_per_eV_per_atom": 0.35, "unenhanced_sommerfeld_coefficient_mJ_per_K2_per_mol_of_atoms": 0.84, "density_g_per_cm3": 8.55, "volume_Å3_per_atom": 23.48, "magnetic_order": "none", "formation_energy_with_spin_orbit_eV_per_atom": -0.46, "band_gap_with_spin_orbit_eV": 0.0, "states_at_fermi_level_with_spin_orbit_per_eV_per_atom": 0.36, "dimensions_of_bonding": 3, "is_polar": false, "nearest_neighbours_Å": {"Au–Sn": 2.64, "Cu–Sn": 2.68, "Ca–Sn": 3.41}, "neighbours": {"Ca": "8 Sn (4 at 3.41 and 4 at 3.85 Å), 6 Au at 3.49 Å and 2 Cu at 3.49 Å [1 more Sn at 4.13 Å]", "Cu": "4 Sn at 2.68 Å, 4 Au at 3.18 Å and 4 Ca at 3.49 Å", "Au1": "4 Sn at 2.68 Å, 4 Cu at 3.18 Å and 4 Ca at 3.49 Å", "Au2": "5 Sn (1 at 2.64 and 4 at 2.82 Å) and 4 Ca at 3.49 Å", "Sn1 and Sn2": "4 Au at 2.82 Å, 4 Sn at 3.18 Å and 4 Ca at 3.85 Å [distorted cuboctahedron]", "Sn3": "3 Au (1 at 2.64 and 2 at 2.68 Å), 2 Cu at 2.68 Å and 4 Ca at 3.41 Å"}, "lowest_mixture_of_other_formulas": [{"formula": "CaAuSn", "space_group": "Pnma", "share_of_atoms": 0.6, "formation_energy_eV_per_atom": -0.802, "structure_is_from": "the Materials Project"}, {"formula": "CuAuSn2", "space_group": "P-3m1", "share_of_atoms": 0.4, "formation_energy_eV_per_atom": -0.079, "structure_is_from": "OQMD"}], "energy_above_that_mixture_meV_per_atom": 65}, "structure": {"cell": {"a": 4.502, "c": 11.582}, "sites": [["Ca", "2g", 0, 0.5, 0.2307], ["Cu", "1a", 0, 0, 0], ["Au", "1b", 0.5, 0.5, 0], ["Au", "2g", 0, 0.5, 0.6462], ["Sn", "1c", 0.5, 0.5, 0.5], ["Sn", "1d", 0, 0, 0.5], ["Sn", "2g", 0, 0.5, 0.8739]], "relaxed_in": "r²SCAN", "before_relaxation": {"source": "a calculated one from the Alexandria database", "space_group": "P-4m2", "cell": {"a": 4.562, "c": 11.722}, "sites": [["Ca", "2g", 0, 0.5, 0.2284], ["Cu", "1a", 0, 0, 0], ["Au", "1b", 0.5, 0.5, 0], ["Au", "2g", 0, 0.5, 0.6473], ["Sn", "1c", 0.5, 0.5, 0.5], ["Sn", "1d", 0, 0, 0.5], ["Sn", "2g", 0, 0.5, 0.875]]}}, "notes_on_the_results": {"notes": ["No lower state came from starting with parallel spins."]}, "run_times": {"relaxation_and_ground_state": ["The learned potential PET-MAD, first guess at the structure, which DFT may not use (10 atoms): 15 s on 4 vCPUs (AMD EPYC).", "Our DFT code, r²SCAN single point, 5 runs (10 atoms): from 15 s (36 k-points, spin-polarised) to 30 s (384 k-points) on 4 vCPUs, summing to 1.7 min.", "Our DFT code, r²SCAN relaxation, 2 runs (10 atoms): 12 s (196 k-points, 5 steps) and 19 s (384 k-points, 6 steps) on 16 vCPUs (AMD EPYC).", "Our DFT code, r²SCAN single point with band energies (10 atoms, 196 k-points, bands at 111 k-points): 18 s on 16 vCPUs (AMD EPYC).", "Our DFT code, r²SCAN single point with density of states (10 atoms, 147 k-points, 1,176-point k-mesh for the density of states): 17 s on 16 vCPUs (AMD EPYC).", "Our DFT code, r²SCAN+SOC single point with density of states (10 atoms, 147 k-points, 1,176-point k-mesh for the density of states): 35 s on 16 vCPUs (AMD EPYC).", "Together these used 35 vCPU-minutes."]}}